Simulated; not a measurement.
{"material": "amorphous SiO₂/largely crystalline HfO₂ with an oxide layer of 75% La and 25% Ba", "family": "dipole layers between amorphous silica and largely crystalline hafnia", "design": {"dopant": "La", "codopant": "Ba", "share": 25}, "added_cations_1e14_per_cm2": {"Ba": 1.81, "La": 5.44}, "method": "Learned potentials made this structure. NEP89 quenched the two films, and PET-MAD relaxed them, and then, with every mass set to 25 u, melted the middle of the stack at 5000 K, held it at 3200 K for 4.5 ps, cooled it to 1400 K in 9 ps and then to 100 K, and relaxed it. r²SCAN at 500 eV (PAW, Γ point, dipole correction) then relaxed it for up to 12 steps, towards 0.12 eV/Å. Atoms tagged 0 stayed where the potentials put them, and those tagged 2 moved as one body. The undoped stacks' and crystalline oxides' values were calculated beforehand in the DFT code, with the same PAW files. A threshold shift is the vacuum step of a blank, which is the same stack with a layer of HfO₂, less this stack's.", "check_against_measurements": "This method missed its check: for six elements, differences between mean shifts were 0.32 V off, where 0.25 was allowed and predicting no change gives 0.44. That supports a large change's direction, and not its size. The other quantities are unchecked. No measured shift was compared for Ba.", "limits": "There is no silicon channel, gate metal or fixed charge, and the layer was put at the interface by hand. The potentials have no explicit long-range electrostatics. PET-MAD's energies favour large dipoles more than r²SCAN's do, so it probably exaggerates differences between layers. The slab's free faces can set its gap. The melt's height is fixed by an assumed volume for each oxide, which the added thickness mostly repeats.", "note": "This is one small glass. Its step scatters from glass to glass by 0.6 to 1.2 V, depending on the layer, so only the mean of many is a prediction. A state's shares are as the DFT code divides it among the atoms, and another division would give other shares.", "zero_of_the_shifts": "The blank only adds HfO₂ to HfO₂, which should shift nothing, yet its vacuum step lies 0.26 ± 0.05 V from that of the stack with no layer, for an unknown cause. So the zero of these shifts is unsure by about that much, and those from the blank were mostly more negative than the measured ones.", "threshold_shift_of_all_cells_V": {"mean": -0.888, "standard_error": 0.074, "cells": 128, "mean_from_the_stack_with_no_layer": -0.624}, "r2SCAN": {"vacuum_step_hafnia_less_silica_eV": -1.242, "slab_gap_eV": 4.553, "highest_filled_state_shares": {"O": 0.95, "Si": 0.0, "Hf": 0.05, "Ba": 0.0, "La": 0.0}, "lowest_empty_state_shares": {"O": 0.32, "Si": 0.01, "Hf": 0.16, "Ba": 0.03, "La": 0.48}, "threshold_shift_V": -0.438, "largest_force_left_eV_per_angstrom": 0.095, "dopants": {"Ba": {"effective_coordination_number": 5.64, "oxygen_bond_angstrom": 2.764, "share_of_its_oxygens_on_Si": 0.55, "share_of_its_oxygens_on_Hf": 0.36}, "La": {"effective_coordination_number": 5.75, "oxygen_bond_angstrom": 2.437, "share_of_its_oxygens_on_Si": 0.59, "share_of_its_oxygens_on_Hf": 0.48}}, "Si_O_Si_bridges": 38, "oxygens_on_one_Si": 20, "O_O_bonds": 0}, "structure_from_the_learned_potentials": {"cell_angstrom": [10.5, 10.5, 30.0], "elements": "O O Si O O Si O Si Si O O O Si O O O O O O O O O O Si O O O O O Si Si O Si Si O O O O Si O O O O Si Si O Si Si Si O O Si Si O Si O O O Si O O O Si O Si O O Si O O O Si O O Hf O O O Hf O Hf O O O O O O Hf O O Hf O O O O O Hf O Hf O Hf O Hf O Hf Hf O Hf Hf Hf O Hf O O Hf O O Hf O Hf O Hf O O O O O O O O Hf Hf O Hf O O O O Hf O Hf O O O Ba Ba O O O La O O O La O O La O La O O La La", "tags": "1011100100000111101111000110011001011110001000101000001011010010000110101212212112111221121111211222112222122221212121221122122111121112222112121111111111111111111", "positions_angstrom": [[7.592, 8.549, 14.497], [4.267, 9.809, 8.989], [4.657, 1.568, 10.954], [9.44, 0.41, 17.391], [4.651, 2.824, 11.95], [1.011, 0.326, 6.942], [6.202, 9.382, 7.069], [7.962, 7.376, 13.418], [4.406, 6.244, 7.411], [1.91, 1.123, 5.84], [3.037, 5.492, 7.801], [6.726, 3.792, 5.381], [10.164, 8.204, 6.829], [1.159, 6.578, 10.179], [3.174, 9.872, 18.775], [4.32, 0.325, 12.062], [6.634, 3.831, 10.104], [7.624, 4.59, 7.799], [2.243, 9.832, 10.83], [10.282, 8.188, 17.124], [3.403, 1.453, 9.933], [1.797, 1.159, 12.748], [8.337, 10.475, 8.059], [10.288, 6.881, 9.371], [7.386, 8.302, 9.108], [1.89, 4.07, 9.552], [6.947, 6.093, 13.385], [5.408, 3.419, 7.663], [9.9, 5.67, 8.365], [3.773, 8.463, 14.339], [4.78, 3.768, 15.334], [10.489, 1.35, 7.647], [3.357, 1.663, 6.367], [1.772, 5.181, 10.754], [8.288, 2.269, 6.728], [0.78, 4.506, 11.871], [2.636, 9.319, 13.494], [5.021, 9.533, 14.655], [7.567, 7.538, 10.56], [9.252, 4.658, 5.877], [2.946, 2.609, 7.648], [0.332, 9.541, 6.216], [6.26, 6.661, 10.898], [2.288, 4.052, 7.977], [7.985, 3.82, 6.409], [8.599, 2.178, 9.363], [7.438, 2.437, 10.531], [4.647, 9.438, 7.448], [2.866, 10.461, 9.461], [0.233, 6.815, 6.194], [1.908, 10.267, 8.166], [6.268, 4.406, 8.652], [8.918, 1.454, 7.966], [4.84, 5.424, 6.045], [6.489, 9.276, 15.469], [10.433, 8.205, 8.443], [4.396, 7.488, 13.208], [3.225, 5.351, 11.504], [7.622, 9.087, 7.723], [9.042, 6.833, 10.402], [4.16, 0.255, 6.595], [5.475, 5.844, 8.619], [0.148, 9.796, 17.195], [4.175, 7.852, 7.201], [10.364, 5.351, 6.833], [8.543, 8.26, 6.67], [1.026, 4.237, 6.976], [2.714, 10.418, 12.306], [9.413, 6.753, 13.744], [4.233, 2.712, 5.451], [7.942, 2.489, 12.052], [5.255, 3.833, 6.066], [4.206, 4.232, 16.76], [6.744, 0.843, 24.558], [6.934, 2.638, 20.472], [6.747, 4.342, 24.568], [1.493, 0.841, 24.559], [1.037, 10.341, 16.01], [2.788, 9.583, 24.19], [0.448, 6.024, 18.839], [6.79, 5.93, 20.462], [9.514, 2.591, 22.799], [5.567, 0.916, 20.996], [5.772, 10.03, 18.888], [1.236, 4.578, 14.879], [9.186, 7.843, 24.611], [6.792, 6.089, 22.607], [4.281, 4.309, 18.855], [5.573, 4.285, 20.935], [6.789, 9.593, 22.601], [1.869, 6.084, 20.35], [0.404, 0.79, 20.97], [8.573, 9.32, 19.55], [6.024, 7.851, 20.82], [6.793, 2.599, 22.605], [8.358, 2.489, 18.921], [9.611, 4.322, 19.177], [1.541, 6.087, 22.607], [2.791, 2.587, 24.193], [6.745, 7.844, 24.56], [6.853, 9.73, 20.502], [8.067, 0.918, 20.837], [8.04, 9.589, 24.185], [4.261, 9.585, 22.799], [0.127, 0.841, 23.085], [8.041, 2.589, 24.189], [5.613, 2.601, 18.885], [8.041, 6.09, 24.192], [2.79, 6.085, 24.194], [0.126, 7.84, 23.086], [3.934, 7.837, 24.617], [4.329, 0.936, 19.335], [3.939, 4.335, 24.619], [8.104, 4.304, 20.609], [5.375, 7.837, 23.089], [2.919, 7.811, 20.45], [4.263, 6.087, 22.806], [9.535, 0.833, 19.474], [1.493, 7.837, 24.562], [0.13, 4.34, 23.089], [2.955, 4.358, 20.492], [1.938, 9.585, 20.438], [9.186, 0.837, 24.61], [9.512, 9.591, 22.794], [8.405, 6.387, 19.3], [3.934, 0.832, 24.612], [1.543, 2.597, 22.606], [4.473, 4.782, 14.074], [0.424, 4.359, 20.899], [2.924, 0.88, 20.822], [5.132, 5.928, 12.413], [5.38, 4.339, 23.093], [2.936, 5.923, 18.428], [1.778, 2.626, 20.492], [3.157, 7.738, 15.645], [4.266, 2.59, 22.806], [1.539, 9.588, 22.603], [9.189, 4.338, 24.613], [5.375, 0.837, 23.087], [0.358, 7.861, 20.834], [9.775, 7.763, 19.121], [1.496, 4.34, 24.567], [0.579, 9.781, 18.835], [9.514, 6.09, 22.803], [1.475, 2.407, 16.578], [10.044, 0.079, 13.828], [3.035, 2.482, 18.76], [0.353, 2.531, 19.054], [9.556, 2.419, 14.718], [2.576, 3.466, 13.112], [5.63, 5.832, 18.846], [3.962, 2.392, 14.856], [6.182, 1.323, 10.421], [8.133, 2.413, 16.549], [9.592, 4.207, 17.193], [6.339, 3.282, 15.238], [5.894, 1.432, 13.745], [6.171, 8.39, 16.73], [9.532, 4.428, 13.486], [7.857, 8.305, 12.008], [7.036, 0.33, 15.483], [1.451, 6.216, 16.423], [4.542, 7.952, 18.258]]}, "structure_after_r2SCAN": {"cell_angstrom": [10.5, 10.5, 30.0], "elements": "O O Si O O Si O Si Si O O O Si O O O O O O O O O O Si O O O O O Si Si O Si Si O O O O Si O O O O Si Si O Si Si Si O O Si Si O Si O O O Si O O O Si O Si O O Si O O O Si O O Hf O O O Hf O Hf O O O O O O Hf O O Hf O O O O O Hf O Hf O Hf O Hf O Hf Hf O Hf Hf Hf O Hf O O Hf O O Hf O Hf O Hf O O O O O O O O Hf Hf O Hf O O O O Hf O Hf O O O Ba Ba O O O La O O O La O O La O La O O La La", "tags": "1011100100000111101111000110011001011110001000101000001011010010000110101212212112111221121111211222112222122221212121221122122111121112222112121111111111111111111", "positions_angstrom": [[7.749, 9.031, 14.294], [4.267, 9.809, 8.989], [4.64, 1.584, 10.826], [9.639, 0.839, 17.15], [4.68, 2.858, 11.797], [1.011, 0.326, 6.942], [6.202, 9.382, 7.069], [8.041, 7.729, 13.345], [4.406, 6.244, 7.411], [1.91, 1.123, 5.84], [3.037, 5.492, 7.801], [6.726, 3.792, 5.381], [10.164, 8.204, 6.829], [1.219, 6.656, 10.09], [3.379, 10.328, 18.517], [4.381, 0.373, 11.972], [6.677, 3.833, 10.094], [7.624, 4.59, 7.799], [2.259, 9.831, 10.851], [10.445, 8.596, 16.882], [3.332, 1.456, 9.884], [1.888, 1.317, 12.629], [8.337, 10.475, 8.059], [10.288, 6.881, 9.371], [7.386, 8.302, 9.108], [1.948, 4.11, 9.567], [7.007, 6.477, 13.429], [5.408, 3.419, 7.663], [9.9, 5.67, 8.365], [3.952, 8.777, 14.335], [4.883, 4.027, 15.219], [10.489, 1.35, 7.647], [3.357, 1.663, 6.367], [1.882, 5.308, 10.694], [8.288, 2.269, 6.728], [0.9, 4.688, 11.847], [2.739, 9.536, 13.54], [5.188, 9.855, 14.633], [7.625, 7.585, 10.538], [9.252, 4.658, 5.877], [2.946, 2.609, 7.648], [0.332, 9.541, 6.216], [6.372, 6.65, 10.863], [2.288, 4.052, 7.977], [7.985, 3.82, 6.409], [8.599, 2.178, 9.363], [7.361, 2.363, 10.441], [4.647, 9.438, 7.448], [2.854, 10.443, 9.46], [0.233, 6.815, 6.194], [1.908, 10.267, 8.166], [6.268, 4.406, 8.652], [8.918, 1.454, 7.966], [4.84, 5.424, 6.045], [6.701, 9.644, 15.392], [10.433, 8.205, 8.443], [4.506, 7.782, 13.192], [3.338, 5.529, 11.416], [7.622, 9.087, 7.723], [9.088, 6.85, 10.44], [4.16, 0.255, 6.595], [5.475, 5.844, 8.619], [0.322, 10.197, 16.928], [4.175, 7.852, 7.201], [10.364, 5.351, 6.833], [8.543, 8.26, 6.67], [1.026, 4.237, 6.976], [2.771, 10.529, 12.268], [9.526, 7.202, 13.662], [4.233, 2.712, 5.451], [7.757, 2.176, 11.982], [5.255, 3.833, 6.066], [4.34, 4.662, 16.579], [6.98, 1.299, 24.29], [7.153, 3.077, 20.21], [6.983, 4.798, 24.3], [1.729, 1.297, 24.291], [1.184, 10.716, 15.718], [3.024, 10.039, 23.922], [0.673, 6.469, 18.598], [7.011, 6.384, 20.19], [9.75, 3.047, 22.531], [5.788, 1.368, 20.726], [5.998, 10.497, 18.614], [1.46, 4.919, 14.743], [9.421, 8.299, 24.343], [7.028, 6.545, 22.338], [4.506, 4.743, 18.668], [5.79, 4.731, 20.666], [7.025, 10.048, 22.333], [2.089, 6.534, 20.127], [0.638, 1.229, 20.699], [8.796, 9.754, 19.322], [6.245, 8.302, 20.548], [7.029, 3.055, 22.336], [8.586, 2.93, 18.686], [9.813, 4.773, 18.925], [1.777, 6.543, 22.338], [3.027, 3.042, 23.924], [6.981, 8.3, 24.292], [7.068, 10.178, 20.226], [8.291, 1.361, 20.581], [8.276, 10.045, 23.917], [4.497, 10.041, 22.531], [0.363, 1.296, 22.817], [8.277, 3.045, 23.921], [5.841, 3.047, 18.616], [8.277, 6.546, 23.924], [3.025, 6.54, 23.926], [0.362, 8.296, 22.818], [4.17, 8.293, 24.348], [4.543, 1.383, 19.069], [4.175, 4.791, 24.35], [8.312, 4.747, 20.352], [5.611, 8.293, 22.821], [3.137, 8.27, 20.213], [4.499, 6.543, 22.538], [9.756, 1.266, 19.227], [1.728, 8.292, 24.294], [0.366, 4.796, 22.821], [3.172, 4.799, 20.291], [2.159, 10.04, 20.174], [9.421, 1.293, 24.342], [9.748, 10.047, 22.525], [8.637, 6.822, 19.069], [4.169, 1.288, 24.344], [1.779, 3.052, 22.337], [4.589, 4.956, 13.897], [0.637, 4.817, 20.639], [3.159, 1.327, 20.572], [5.199, 6.199, 12.409], [5.616, 4.795, 22.825], [3.168, 6.365, 18.263], [1.998, 3.071, 20.233], [3.435, 8.092, 15.699], [4.501, 3.045, 22.537], [1.775, 10.044, 22.334], [9.424, 4.794, 24.344], [5.61, 1.293, 22.818], [0.583, 8.312, 20.578], [9.988, 8.202, 18.872], [1.732, 4.795, 24.299], [0.793, 10.21, 18.559], [9.749, 6.546, 22.534], [1.622, 2.706, 16.36], [9.987, 0.458, 13.582], [3.246, 2.937, 18.532], [0.564, 2.982, 18.803], [9.715, 2.783, 14.561], [2.7, 3.585, 12.976], [5.864, 6.253, 18.584], [4.024, 2.664, 14.826], [6.086, 1.343, 10.12], [8.276, 2.807, 16.359], [9.773, 4.694, 16.936], [6.43, 3.545, 15.095], [5.989, 1.654, 13.613], [6.516, 8.689, 16.621], [9.854, 4.923, 13.615], [7.877, 8.509, 11.868], [7.19, 0.706, 15.416], [1.704, 6.556, 16.324], [4.745, 8.372, 18.036]]}, "run_times": ["melt and quench of 2 cells with the learned potential PET-MAD, 64 runs (163 atoms): 2,052 to 6,384 s each on 4 vCPUs (AMD EPYC, Intel Xeon).", "r²SCAN relaxation, 128 runs (163 atoms): 150 to 1,364 s each on 16 vCPUs (AMD EPYC, Intel Xeon).", "HSE06 single point, 4 runs (163 atoms): 572 to 714 s each on 16 vCPUs (AMD EPYC)."]}